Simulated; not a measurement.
{"formula": "Ca2Ni2GeSi", "space_group": "P4mm", "property": "Bader charges", "method": {"name": "r²SCAN, with Bader's analysis of the density", "program": "our DFT code", "known_error": "In our tests on over 100 crystals, our DFT code's and VASP's mean charges of an element differed by 0.01 e in the median, and by about 0.3 e at most, in perchlorates, where our DFT code's match a calculation with all the electrons."}, "notes": ["A Bader charge is not an oxidation state: in a salt it's usually smaller, and in an alloy it also counts how the atoms share the space.", "Our own script averages the atoms' charges, and gives any maximum of the density on a bond between two like atoms of a non-metal or metalloid to those atoms.", "Electrons between the atoms, as in an electride, count as an atom's unless the density has a maximum there."], "values": {"mean_charges_e": {"Ca": 1.33, "Ni": -0.48, "Ge": -0.96, "Si": -0.73}, "mean_basin_volumes_Å3": {"Ca": 14.8, "Ni": 14.8, "Ge": 27.4, "Si": 25.7}}, "structure": {"cell": {"a": 4.117, "c": 6.623}, "sites": [["Ca", "1a", 0, 0, 0], ["Ca", "1b", 0.5, 0.5, 0.3546], ["Ni", "2c", 0.5, 0, 0.6832], ["Ge", "1a", 0, 0, 0.4939], ["Si", "1b", 0.5, 0.5, 0.8486]], "relaxed_in": "r²SCAN", "starting_structure": "a calculated one from the Open Quantum Materials Database"}, "ground_state": {"method": "r²SCAN", "program": "our DFT code", "energy_above_hull_meV_per_atom": 68, "magnetic_order": "none"}, "run_times": {"this_property": ["Our DFT code, r²SCAN single point with Bader charges (6 atoms, 720 k-points): 26 s on 4 vCPUs (AMD EPYC)."]}}